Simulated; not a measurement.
{"formula": "Sr3Pd8Pt", "space_group": "R-3m", "property": "orbital make-up of the electronic states", "method": {"name": "r²SCAN, with Löwdin's projections of the states", "program": "our DFT code", "known_error": "In our tests on 61 crystals, our DFT code and VASP agreed within 0.05 eV on a centre and 1 point on a share nine times in ten, but another choice of orbitals often changes a share by 10 to 60% of itself, and typically moves a centre by 0.1 eV, or by 0.3 for an early metal's d and 0.7 for a metal's p."}, "notes": ["Our DFT code projects the states on free atoms' orbitals, made orthogonal by Löwdin's method, and our own script averages over energy, so counts and shares are approximate.", "A shell's centre is the mean energy of the middle 80% of its filled states, over all its element's atoms, and its marks are the means around their 10% and 90% points. Its count includes its share of the bonds, so a formally empty shell has one too.", "Energies are from the Fermi level, and states are counted down to −12 eV. A shell may have gaps between its marks, so its centre is a mean and needn't be a level. Weight in a distant band can pull a mark far out, and the centre too.", "Densities of states are of both spins, and are converged to about 5%, except beside narrow peaks and in dips. Those at the Fermi level are averaged over about 0.1 eV, so beside a steep edge they take in its tail.", "The rest of the states lies in shells that aren't named, such as most elements' outer s, or in no orbital, as between the atoms. Most metals' empty p shells aren't projected on, so their neighbours' counts and shares take in part of that weight.", "The empty d shell of Sr is projected on for the shares, and not for the counts.", "The d shell of Sr is wide enough to take in part of the neighbours' states, so its weight at the Fermi level can be too high.", "These states are calculated without spin–orbit coupling, which would split Pt 5d."], "structure": {"cell": {"a": 5.466, "c": 26.858}, "sites": [["Sr", "3a", 0, 0, 0], ["Sr", "6c", 0, 0, 0.1402], ["Pd", "6c", 0, 0, 0.3322], ["Pd", "18h", 0.1663, 0.8337, 0.2499], ["Pt", "3b", 0, 0, 0.5]], "relaxed_in": "r²SCAN", "starting_structure": "a calculated one from the Open Quantum Materials Database"}, "values": {"filled_shells": {"Pd 4d": {"electrons_per_atom": 9.5, "centre_eV": -2.47, "lower_mark_eV": -4.1, "upper_mark_eV": -0.9}, "Pt 5d": {"electrons_per_atom": 9.2, "centre_eV": -2.87, "lower_mark_eV": -4.3, "upper_mark_eV": -1.0}}, "states_at_the_fermi_level_per_eV_per_atom": 0.73, "mean_states_per_eV_per_atom_in_ranges_from_the_fermi_level": {"−1.5 to 0 eV": 1.26, "−0.3 to 0 eV": 0.64, "0 to 0.3 eV": 0.53, "0 to 1.5 eV": 0.33}, "shares_at_the_fermi_level_percent": {"Pd 4d": 76, "Pt 5d": 11, "Sr 4d": 5, "the rest": 8}, "states_at_the_fermi_level_per_eV_per_atom_of_its_element": {"Sr 4d": 0.14, "Pd 4d": 0.82, "Pt 5d": 0.99}}, "ground_state": {"method": "r²SCAN", "program": "our DFT code", "energy_above_hull_meV_per_atom": 0, "magnetic_order": "none"}, "notes_on_the_results": {"notes": ["Within 1.5 eV of the Fermi level the density of states, per eV and atom and averaged over about 0.1 eV, is highest (2.45) at the lower end of that range. Within 1.5 eV of the Fermi level it is lowest (0.23) at +1.10 eV."]}, "run_times": {"this_property": ["Our DFT code, r²SCAN single point with density of states, 2 runs (12 atoms, 8×8×8 k-mesh, 14×14×14 k-mesh for the density of states): 45 s each on 16 vCPUs (AMD EPYC).", "Of these, the runs added for the analysis of the shells (methods run: r²SCAN) used 12 vCPU-minutes.", "Of these, the runs added for the analysis of the Fermi level (methods run: r²SCAN) used 12 vCPU-minutes.", "A calculation may also rest on runs that weren't added for it."]}}